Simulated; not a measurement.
{"formula": "La2NiGa10", "space_group": "I4/mmm", "property": "phonon-limited electrical resistivity", "method": {"name": "Harmonic phonons and their coupling to the electrons by linear response in r²SCAN, without spin–orbit coupling, and then the Boltzmann equation, whose result our own script scales to the converged plasma energy", "program": "dft", "known_error": "In our tests it gave 0.35 to 1.6 times the measured resistivities of 37 compounds, and typically 0.85 times."}, "notes": ["The mesh of phonons stands for a supercell 13 Å wide. The electrons' smearing of 0.4 eV, with which the phonons were calculated, can hide a weak charge-density wave. For the sums over the Fermi surface, the phonons and their coupling were interpolated onto a much denser mesh.", "The resistivity that is given without an axis is the inverse of the conductivity's mean over directions, the mean free path is a mean too, and the plasma energy a root mean square.", "In our tests on 20 superconductors, λ in r²SCAN was typically 1.5 times the value inferred from experiment."], "caution": "Some of these results are doubtful; see the notes after them.", "values": {"resistivity_300K_microohm_cm": 29, "resistivity_by_axis_300K_microohm_cm": {"a": 22, "c": 73}, "resistivity_rise_300K_percent_per_K": 0.35, "resistivity_77K_microohm_cm": 5.4, "resistivity_of_8nm_wire_along_best_of_three_axes_300K_microohm_cm": 49, "current_weighted_mean_free_path_300K_nm": 12, "drude_lifetime_300K_fs": 15, "electronic_thermal_conductivity_by_wiedemann_franz_300K_W_per_m_K": 25, "plasma_energy_eV": 3.4, "plasma_energy_by_axis_eV": {"a": 3.9, "c": 2.0}, "root_mean_square_fermi_speed_1e6_m_per_s": 0.63, "states_of_both_spins_at_fermi_level_per_eV_per_atom": 0.21, "electron_phonon_coupling_lambda": 0.27, "transport_electron_phonon_coupling": 0.29, "phonon_energy_below_which_half_of_the_transport_coupling_lies_meV": 12, "phonon_energy_below_which_half_of_the_resistivity_at_77K_lies_meV": 9.9}, "structure": {"cell": {"a": 4.342, "c": 26.095}, "sites": [["La", "4e", 0, 0, 0.1428], ["Ni", "2a", 0, 0, 0], ["Ga", "4d", 0, 0.5, 0.25], ["Ga", "4e", 0, 0, 0.3036], ["Ga", "4e", 0, 0, 0.397], ["Ga", "8g", 0, 0.5, 0.0484]], "relaxed_in": "r²SCAN", "starting_structure": "a calculated one from the Materials Project"}, "ground_state": {"method": "r²SCAN", "program": "dft", "energy_above_hull_meV_per_atom": 0, "magnetic_order": "none"}, "notes_on_the_results": {"notes": ["The density of states is averaged over much less than 0.1 eV, and a mean over that range differs from it.", "In μΩ cm, the resistivity is 1207 times the transport coupling, λ_tr, over the square of the plasma energy in eV, times 0.97 for how fully 300 K excites the phonons, and times 1.00 for the rest: the current favours the states that scatter least, and the bands change within kT of the Fermi level. The rise with temperature and the value at 77 K are by Ziman's formula, which at 77 K lay 10 to 80% above the full Boltzmann equation in our tests.", "The wire is a square one along a, the best of three directions at right angles, whose walls scatter every electron diffusely. Wires in other directions may differ: in our two tests on cubic metals, they gave up to 7% more in NiAl, and about twice as much in ReO₃.", "The mean free path isn't scaled to the converged plasma energy, and its convergence with the mesh for the Fermi surface wasn't checked. With an eighth of the points on the mesh for the Fermi surface, the resistivity comes out 6% lower, and changes by up to 8% along single directions, and the wire's differs by 12%. That is usually mostly the coarser mesh's own error, and no error bar. The full mesh's density of states is within 3% of the converged one. The phonons' own mesh wasn't refined. The phonons were calculated directly at none of the wavevectors that would double the primitive cell, so an instability there could be missed."]}, "run_times": {"this_property": ["r²SCAN single point, 2 runs (13 atoms): 9 s (49 k-points) and 22 s (400 k-points) on 4 vCPUs (AMD EPYC).", "r²SCAN relaxation (13 atoms, 144 k-points, 3 steps): 9 s on 16 vCPUs (AMD EPYC).", "r²SCAN DFPT electron–phonon coupling with its ground state, Boltzmann resistivity and Eliashberg equations (13 atoms, 243 k-points, 9-point q-mesh, 4,608-point fine k- and q-mesh): 2.0 h on 60 vCPUs (AMD EPYC).", "Together these used 119 vCPU-hours."]}}